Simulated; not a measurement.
{"step": "CH2CHNH2* → CHCHNH2* + H*", "face": "CoSi₂(110)", "about": "Part of a network of reactions for the thermal atomic layer deposition of CoSi2 on itself. The slab was cut from the crystal at rev-vdW-DF2's lattice (a = 5.349 Å), and is 7.6 Å thick, with its lowest 60% of atoms held and Co and Si outermost. In rev-vdW-DF2 its surface energy is 16% above that of the lowest face that was tried, (111), at chemical potentials midway between those of the film's equilibria with its two neighbouring solids. In rev-vdW-DF2's tests of this slab with Cl, CO and an adatom, a finer k-mesh than the energies' moved an energy of adsorption by up to 0.03 eV (1.8%), a wider cell (where the site was the same) by 0.02 eV (1.3%), and more held layers by 0.03 eV (1.8%), where the percentages are of those energies' mean size.", "method": "Plane-wave PAW DFT in our DFT code. rev-vdW-DF2 made the structures and vibrations, from starts that learned potentials proposed, and r²SCAN+rVV10, optB88-vdW and RPBE are single points on those structures. optB88-vdW is close kin to rev-vdW-DF2, so their agreement shows little, and RPBE has no dispersion, so it binds large fragments too weakly. A star marks what is adsorbed. Each fragment is alone in its cell on a clean face, where a film that grows is crowded and rough. Energies are electronic, with no zero-point energy unless they say so. The slab is Co30Si60, with its lowest 54 atoms held, in a cell of 1.21 nm² by 25 Å, with a dipole correction. Its k-mesh is 2×2 shifted for structures and 3×3 shifted for energies, which are extrapolated from a Gaussian smearing of 0.2 eV. Each energy had a search for lower electronic states. rev-vdW-DF2's also tested for a magnet, and the other methods have spin only where it found one. Wavenumbers are with the slab held still, so by the reduced mass the stretch of a bond to one of its atoms is too low, by up to about half where that atom is much the lighter. Reactants and products are each at their lowest found, and apart, from runs that aren't among those timed here. Free molecules and solids were relaxed in rev-vdW-DF2 too, in cells and meshes of their own, and each method has one cutoff for them and the slab. Atoms count as bonded within 1.22 times the sum of their covalent radii plus 0.1 Å, and hollows of different stacking aren't told apart.", "search": "The learned potential PET-MAD began 18 scans and 40 guesses with the bonds half made, and refined the lowest, which it also tried at 24 other places. Another learned potential climbed from 32 copies of the lowest tops. DFT tried 4 of the lowest paths, and a lower one may exist. Moves between sites and conformers are taken to be faster than the step. One calculator jumped between all these structures, which is the likely cause of any warning on its trajectory's energy.", "known_errors": ["Against 15 barriers of small molecules on Ru, Rh, Ir and NiAl, derived from measurements (three are those of functionals that match molecular beams, one of them RPBE), the mean absolute error was 0.41 eV (46% of the mean size) in rev-vdW-DF2, 0.50 (55%) in r²SCAN+rVV10, 0.35 (39%) in optB88-vdW and 0.16 (18%) in RPBE. On average rev-vdW-DF2 put the 7 from the gas 0.56 eV (77%) too low, the 5 splittings on the surface 0.29 eV (31%) too low and the 3 recombinations 0.28 eV (22%) too high. In rev-vdW-DF2, 29 differences between them of over 0.2 eV (0.87 on average) were 58% off, and 86% had the right sign. So rev-vdW-DF2 missed our pass mark (0.2 eV and 25%, with differences under 50% off and 85% right in sign). RPBE met it. Trends between faces are barely tested. No measured case had a halogen, a precursor or a large ligand, or was on Mo or a silicide.", "A random 162 steps were searched again on PET-MAD alone, about three times as hard and from another seed. In rev-vdW-DF2 its top was over 0.1 eV lower (about 14% of a typical barrier) in 24, and that much higher in 11. Only 10 of the lower ones were converged saddles that lead to the products, and those were at most 0.5 eV lower.", "As a test of the program alone, VASP made r²SCAN+rVV10 single points on the same structures for 1099 steps of smaller fragments without spin. Its barriers differed from our DFT code's by a mean 0.004 eV (0.6% of their mean size), and by at most 0.03."], "outcome": "The top is a saddle that was converged on DFT's forces, with a negative curvature along its mode. DFT relaxations from its two sides gave the structures before and after it. Those could stop at 0.05 eV/Å, so either may be a shelf and no true minimum.", "top_above_the_reactants_eV": {"rev-vdW-DF2": 0.91, "r²SCAN+rVV10": 0.89, "optB88-vdW": 1.04, "RPBE": 1.12, "range": "0.23 eV, 23% of their mean size (0.15 eV without RPBE)"}, "top_above_the_free_molecule_eV": {"rev-vdW-DF2": -0.62, "r²SCAN+rVV10": -0.91, "optB88-vdW": -0.51, "RPBE": 0.48, "range": "1.39 eV, 221% of their mean size (0.40 eV without RPBE)", "signs": "differ, but only by RPBE's"}, "reaction_energy_eV": {"rev-vdW-DF2": 0.07, "r²SCAN+rVV10": -0.12, "optB88-vdW": 0.19, "RPBE": 0.19, "range": "0.31 eV, 218% of their mean size (0.31 eV without RPBE)", "signs": "differ"}, "rates": {"about": "By transition-state theory, at kT/h over the highest in free energy of the top and the two sides, with no tunnelling, diffusion or count of equivalent paths. Where two fragments meet, a constant is per site, and is to be multiplied by both coverages. The adsorbate's atoms vibrate harmonically on a rigid slab, with imaginary modes and those under 50 cm⁻¹ raised to that, which understates the entropy of what is loosely bound.", "°C": [200, 300, 400], "forward": {"rev-vdW-DF2_zero_point_change_to_the_top_eV": -0.15, "rev-vdW-DF2_prefactor_over_the_top_at_300_°C_per_s": "3.7e+12", "log10_rate_constant_per_s": {"rev-vdW-DF2": [4.4, 5.8, 6.9], "r²SCAN+rVV10": [4.6, 6.0, 7.1], "optB88-vdW": [3.0, 4.7, 5.9], "RPBE": [2.1, 4.0, 5.3], "range": [2.5, 2.0, 1.8], "range_without_RPBE": [1.6, 1.3, 1.2]}}, "backward": {"rev-vdW-DF2_zero_point_change_to_the_top_eV": -0.04, "rev-vdW-DF2_prefactor_over_the_top_at_300_°C_per_s": "9.3e+12", "log10_rate_constant_per_s": {"rev-vdW-DF2": [4.4, 5.9, 7.0], "r²SCAN+rVV10": [2.5, 4.4, 5.7], "optB88-vdW": [4.3, 5.8, 6.9], "RPBE": [3.4, 5.1, 6.3], "range": [1.9, 1.5, 1.3], "range_without_RPBE": [1.9, 1.5, 1.3]}}, "from_the_gas": {"about": "Of an ideal gas that is trapped at every collision, and then either leaves or takes this step, on 15 sites a nm².", "collisions_per_site_and_s_at_10_Pa": [12000.0, 11000.0, 10000.0], "log10_chance_per_collision": {"rev-vdW-DF2": [0.0, -0.2, -0.7], "r²SCAN+rVV10": [0.0, 0.0, 0.0], "optB88-vdW": [-0.2, -0.8, -1.5], "RPBE": [-10.4, -9.5, -8.9], "range": [10.4, 9.5, 8.9], "range_without_RPBE": [0.2, 0.8, 1.5]}}}, "in_rev-vdW-DF2": {"apart": {"CH2CHNH2*": "C to 1 Si (×2); N to 1 Co", "CHCHNH2*": "C to 1 Co and 1 Si; C to 1 Co; N to 1 Si", "H*": "H to 1 Co and 1 Si"}, "along_the_path": {"before": {"eV_against_the_top_on_the_structures_mesh": -0.41, "parting_C1–H3_Å": 1.14, "bonded": "C to 1 Co and 1 Si; C to 1 Si; N to 1 Si"}, "top": {"eV_against_the_top_on_the_structures_mesh": 0.0, "parting_C1–H3_Å": 1.68, "bonded": "C to 1 Co and 1 Si; H to 1 Co; C to 1 Si; N to 1 Si"}, "after": {"eV_against_the_top_on_the_structures_mesh": -0.38, "parting_C1–H3_Å": 2.76, "bonded": "C to 1 Co and 1 Si; H to 1 Co and 1 Si; C to 1 Si; N to 1 Si"}}, "at_the_top": {"bonds_to_the_slab_Å": {"C1–Si(s)": [1.94], "C1–Co(s)": [2.05], "H3–Co(s)": [1.51], "C4–Si(s)": [1.95], "N6–Si(s)": [2.01]}, "own_bonds_Å": {"C1–H2": 1.1, "C1–C4": 1.53, "C4–H5": 1.1, "C4–N6": 1.51, "N6–H7": 1.03, "N6–H8": 1.03}, "bader_charge_e": -1.45, "bader_charges_e": {"C1": -0.75, "H2": 0.03, "H3": -0.07, "C4": -0.29, "H5": 0.03, "N6": -1.17, "H7": 0.39, "H8": 0.39}, "work_function_eV": {"clean": 5.09, "with_it": 4.27}, "d_band_centre_of_the_bonded_atoms_when_clean_eV": -1.17, "largest_move_of_a_slab_atom_Å": 0.22, "wavenumbers_cm-1": "769i 152 249 323 373 443 495 521 595 625 853 952 990 1023 1075 1143 1200 1297 1513 1919 2933 2951 3208 3345", "structure_Å": "C1 0.00 0.00 1.45; H2 0.01 0.49 2.43; H3 1.67 0.14 1.55; C4 -0.05 -1.53 1.54; H5 0.54 -1.84 2.42; N6 -1.40 -2.20 1.66; H7 -1.39 -2.92 2.39; H8 -2.14 -1.52 1.89; Co(s) 1.49 0.19 0.05; Si(s) -0.64 1.26 0.12; Si(s) 0.85 -2.14 -0.08; Si(s) -1.98 -3.05 -0.07"}}, "notes": ["No barrier was sought between the gas and its adsorbed state."], "run_times": ["a search for a fragment's poses with the learned potential PET-MAD (98 atoms): 442 s on 16 vCPUs (Intel Xeon).", "a search for a step's saddles with the learned potential PET-MAD (98 atoms): 880 s on 16 vCPUs (AMD EPYC).", "rev-vdW-DF2 search for a saddle and its ends in our DFT code, with the learned potential PET-MAD choosing the steps, 2 runs (98 atoms): 582 to 1,396 s each on 16 vCPUs (AMD EPYC, Intel Xeon).", "rev-vdW-DF2 relaxation of a slab in our DFT code (90 atoms): 25 s on 16 vCPUs (AMD EPYC).", "rev-vdW-DF2 single point on a slab in our DFT code, with a search for lower electronic states, 3 runs (90 to 98 atoms): 59 to 470 s each on 16 vCPUs (AMD EPYC, Intel Xeon).", "r²SCAN+rVV10 single point on a slab in our DFT code, with a search for lower electronic states, 2 runs (90 to 98 atoms): 132 to 364 s each on 16 vCPUs (AMD EPYC, Intel Xeon).", "optB88-vdW single point on a slab in our DFT code, with a search for lower electronic states, 2 runs (90 to 98 atoms): 60 to 154 s each on 16 vCPUs (AMD EPYC, Intel Xeon).", "RPBE single point on a slab in our DFT code, with a search for lower electronic states, 2 runs (90 to 98 atoms): 38 to 50 s each on 16 vCPUs (AMD EPYC).", "searches for saddles and their ends with a learned potential, and not DFT (98 atoms): 23 s on one shared H100.", "rev-vdW-DF2 force constants of an adsorbate by finite differences in our DFT code, 2 runs (98 atoms): 395 to 961 s each on 16 vCPUs (Intel Xeon)."]}